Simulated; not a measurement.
{"subject": "Diffusion of one Cu adatom on monolayer h-BN under 3% of biaxial tension", "series": ["Adatoms on monolayer h-BN under 3% of biaxial tension, in which the adatom changes", "Cu adatoms on monolayer h-BN, under strain, in which the biaxial strain changes"], "substrate": "The cell has B₂₅N₂₅ and one adatom, in 12.87 × 12.87 Å at 60°, and is 15.5 Å high. The sheet is free-standing, with no atom held, and its unstrained r²SCAN+rVV10 lattice constant is 2.499 Å. The clean slab was relaxed in each semilocal method, also from one random shake, which found nothing lower by over 0.02 eV.", "method": {"r²SCAN+rVV10": "Plane-wave PAW in the DFT code, with a cutoff of 510 eV (the middle of a smooth one), 2 × 2 k-points centred on Γ, Gaussian smearing of 0.01 eV extrapolated to zero, and a dipole correction. Spin is collinear, with a free moment. Each site and saddle is converged to 0.03 eV/Å on DFT's own forces, and each saddle's DFT curvature along its path is negative or nearly zero, unless a doubt says otherwise. Forces had an SCF tolerance of 1e-6 eV an atom, which is looser than the default. Each energy had the default, and the program's search for lower electronic states.", "rev-vdW-DF2": "Converged in the same way at its own lattice constant (+0.4%), with a cutoff of 510 eV. r²SCAN+rVV10's points didn't give its barriers, so it had a search of its own, from those paths.", "PBEsol": "Converged in the same way at its own lattice constant (+0.2%), with a cutoff of 510 eV. Its points began at r²SCAN+rVV10's, and it had no search of its own for other sites or paths.", "HSE06+D3(BJ)": "Single points on r²SCAN+rVV10's structures, at 510 eV, with the search for lower electronic states. D3 has its published weights, under which its coefficients can jump along a path, so the barriers are HSE06's without it. Only each route's highest saddle was repeated.", "search": "The learned potential PET-MAD-S v1.6.0 and then PET-OMat-S v1.0.0, corrected to this case's 22 r²SCAN+rVV10 points, proposed the structures. From 6 unlike places it found 1 site and traced 1 path between sites. Exchange with the surface's atoms isn't covered. Every energy here is DFT's, but which sites a saddle joins, and the stability of each point in other directions, rest on that corrected potential.", "left_out": "The energies have no zero-point or thermal part, and no spin–orbit coupling. The cell is neutral, and the surface has no defects but those named."}, "known_errors": ["Against 87 measured barriers on flat faces, mostly of metals, r²SCAN+rVV10's median error is 26% (0.08 eV), more often too high than too low, which misses our mark of 20%. Between cases that share an adatom or a substrate and differ by over 0.1 eV, it has the right order in 169 of 186 pairs, with a mean error of 47% of the mean difference. The measurements have errors too, and those of different laboratories sometimes differ severalfold. Only 9 of them aren't on metals (Ge(001), Si(001), TiO2(110), graphene), and there the median error is 31% (0.09 eV), or 26% in PBEsol.", "Against 26 measured adsorption energies of metal atoms, nearly all on metals, r²SCAN+rVV10's median error is 26% (0.53 eV; always guessing the measured median gives 15%), and it binds too strongly in 21. That misses our mark of 10%.", "A harder search from other starts, begun on another potential, was made for 10 random cases of this sort. It changed 1 of 8 barriers by over 0.03 eV (+0.03 eV), and 1 more had a value in only one of the searches. Rearranged structures are only met by chance, and it met one over 0.1 eV below the usual search's lowest in none of those cases. In one its lowest site was 0.4 eV (15%) higher.", "In 5 random cases on sheets, a wider cell changed barriers by a mean of 0.01 eV (2% of their mean size) and at most 0.02 eV, and adsorption energies by a mean of 0.03 eV (1% of their mean size) and at most 0.08 eV. In 1 case the larger cell gave no barrier."], "meanings": "An adsorption energy is from the clean slab and the free atom, and is negative where the atom binds. A barrier for hopping is the highest saddle on the lowest route that was found from the adatom's lowest site to a copy of it, less that site's energy. A structure counts as rearranged, and not as a site, if an atom of the slab has left its place, or if the adatom lies over 2 Å below where it would touch the slab from above (by covalent radii).", "energies_eV": {"barrier for hopping, in the easiest direction": {"r²SCAN+rVV10": 0.151, "rev-vdW-DF2": 0.092, "PBEsol": 0.127, "HSE06": 0.078}, "adsorption energy": {"r²SCAN+rVV10": -0.639, "rev-vdW-DF2": -0.414, "PBEsol": -0.559, "HSE06+D3(BJ)": -0.275}}, "agreement_between_methods": ["The barrier for hopping spans 0.073 eV among these 4 methods, or 65% of their mean size.", "The adsorption energy spans 0.364 eV among these 4 methods, or 77% of their mean size.", "They agree on the sign of each energy that more than one of them gives."], "rates_per_second": {"about": "At 25, 100, 250 and 400 °C, for crossing one copy of that saddle from the site that its barrier counts from, by transition-state theory with no tunnelling or recrossing. Every method takes r²SCAN+rVV10's prefactors, which treat the adatom alone, on a held slab, as a quantum harmonic oscillator. The prefactors haven't been checked against measurements, and an error of 0.1 eV in a barrier changes a rate 49-fold at 25 °C and 5.6-fold at 400 °C.", "hopping, in the easiest direction": {"prefactor": "1.6e12, 1.6e12, 1.5e12, 1.5e12 (from vibrations of 1.0, 1.0 and 4.3 THz at the site, and 0.9 and 3.2 THz across the saddle)", "note": "The barrier is under 3 kT from 100 °C in rev-vdW-DF2 and HSE06, and from 250 °C in PBEsol, and from 400 °C in r²SCAN+rVV10. The motion is then no longer by separate hops, and the rate is only a scale.", "r²SCAN+rVV10": "4.4e9, 1.4e10, 5.4e10, 1.1e11", "rev-vdW-DF2": "4.3e10, 8.9e10, 2.0e11, 3.2e11", "PBEsol": "1.1e10, 3.0e10, 9.3e10, 1.7e11", "HSE06": "7.5e10, 1.4e11, 2.7e11, 4.0e11", "fastest_over_slowest": "17, 9.7, 5, 3.5"}}, "routes_in_r²SCAN+rVV10": {"barrier for hopping, in the easiest direction": "Routes of this height span the whole plane. On the corrected potential one of them has 1 move, of 2.6 Å, and advances by (-2.6, 0.0) Å."}, "sites_and_saddles_in_r²SCAN+rVV10": {"lowest site": {"place": "the site above N", "nearest_neighbours_A": "1 N at 2.07, 1 B at 2.56, 2 B at 2.57", "height_over_the_clean_slab's_outermost_atom_A": 2.09, "most_displaced_atom_of_the_slab": "B, by 0.03 Å", "adatom's_Bader_charge_e": 0.01, "adatom's_Hirshfeld_moment_muB": 0.82, "cell's_moment_muB": 1.0, "highest_filled_and_lowest_empty_level_at_the_sampled_k_points_from_the_vacuum_eV": {"r²SCAN+rVV10": [-4.3, -2.74], "HSE06+D3(BJ)": [-4.23, -2.34]}, "atoms_around_the_adatom_A": "Cu 0.00 0.00 0.00; N 0.00 -0.01 -2.07; B 0.00 1.50 -2.08; B -1.30 -0.76 -2.08; B 1.31 -0.76 -2.08; N -1.29 2.23 -2.10; N -2.57 -0.01 -2.10; N 1.29 2.23 -2.10; N -1.29 -2.24 -2.10; N 2.58 -0.01 -2.10; N 1.29 -2.24 -2.10; B -2.57 1.48 -2.10; B 2.58 1.48 -2.09; B 0.00 -2.98 -2.09"}, "saddle of the hop": {"energy_over_the_lowest_site_eV": 0.151, "place": "0.6 Å from the site above B", "nearest_neighbours_A": "1 B at 2.20", "height_over_the_clean_slab's_outermost_atom_A": 2.16, "most_displaced_atom_of_the_slab": "B, by 0.04 Å", "adatom's_Bader_charge_e": 0.04, "adatom's_Hirshfeld_moment_muB": 0.78, "cell's_moment_muB": 1.0, "highest_filled_and_lowest_empty_level_at_the_sampled_k_points_from_the_vacuum_eV": {"r²SCAN+rVV10": [-4.51, -3.08], "HSE06+D3(BJ)": [-4.39, -2.68]}, "adatom's_rough_share_of_the_motion_along_the_path": 0.95, "atoms_around_the_adatom_A": "Cu 0.00 0.00 0.00; B 0.00 -0.61 -2.12; N -1.29 0.15 -2.15; N 1.29 0.15 -2.15; B -1.29 1.64 -2.16; B 1.29 1.64 -2.16; N 0.00 -2.10 -2.17; N 0.00 2.38 -2.16; B -2.58 -0.60 -2.15; B 2.58 -0.60 -2.15; B -1.29 -2.84 -2.16; B 1.29 -2.84 -2.16; N -2.57 -2.09 -2.16; N 2.58 -2.09 -2.16; N -2.58 2.37 -2.16; N 2.58 2.37 -2.16"}}, "in_the_other_searches": {"rev-vdW-DF2": {"lowest site": {"place": "the site above N", "nearest_neighbours_A": "1 N at 2.14, 3 B at 2.63", "size_of_the_adatom's_moment_muB": 0.79}, "saddle of the easiest hop": {"place": "0.2 Å from the site above B", "nearest_neighbours_A": "1 B at 2.25", "size_of_the_adatom's_moment_muB": 0.76}}}, "clean_surface": {"band_edges_on_a_Γ_centred_3x3_mesh_from_the_vacuum_eV": {"r²SCAN+rVV10": [-6.15, -1.03], "HSE06+D3(BJ)": [-6.68, -0.94]}, "the_same_at_the_k_points_of_the_adatom's_runs,_which_can_miss_the_edges": {"r²SCAN+rVV10": [-6.32, -0.93], "HSE06+D3(BJ)": [-6.86, -0.94]}}, "free_atom": {"moment_muB": {"r²SCAN+rVV10": 1.0, "rev-vdW-DF2": 1.0, "PBEsol": 1.0, "HSE06+D3(BJ)": 1.0}}, "run_times": ["r²SCAN+rVV10 scan of a sheet's lattice constant in the DFT code (2 atoms): 7 s on 8 vCPUs (AMD EPYC).", "r²SCAN+rVV10 relaxation of a clean slab (50 atoms): 43 s on 16 vCPUs (AMD EPYC).", "search for sites and paths on the learned potential PET-MAD-S v1.6.0 (51 atoms): 50 s on 8 vCPUs (AMD EPYC).", "r²SCAN+rVV10 single points that steer the search in the DFT code, 4 runs (51 atoms): 10 s each on one H100.", "search for sites and paths on the learned potential PET-OMat-S v1.0.0, corrected to the DFT points so far, 9 runs (51 atoms): 73 to 178 s each on 8 vCPUs (AMD EPYC, Intel Xeon).", "r²SCAN+rVV10 points that settle a minimum, and its search for lower states, in the DFT code (51 atoms): 30 s on one H100.", "r²SCAN+rVV10 points that settle a saddle, and its search for lower states, in the DFT code, 2 runs (51 atoms): 38 to 41 s each on one H100.", "r²SCAN+rVV10 single point of a clean slab, with the search for lower states, in the DFT code (50 atoms): 9 s on one H100.", "r²SCAN+rVV10 states of a free atom in the DFT code (1 atoms): 30 s on 8 vCPUs (AMD EPYC).", "r²SCAN+rVV10 single point of a clean slab, for its band edges, in the DFT code (50 atoms): 9 s on 32 vCPUs (Intel Xeon).", "r²SCAN+rVV10 single points for the adatom's vibrations in the DFT code, 2 runs (51 atoms): 20 to 43 s each on one H100.", "rev-vdW-DF2 scan of a sheet's lattice constant in the DFT code (2 atoms): 8 s on 8 vCPUs (AMD EPYC).", "rev-vdW-DF2 relaxation of a clean slab, 2 runs (50 atoms): 9 to 13 s each on one H100.", "rev-vdW-DF2 single point of a clean slab, with the search for lower states, in the DFT code (50 atoms): 10 s on one H100.", "rev-vdW-DF2 states of a free atom in the DFT code (1 atoms): 20 s on 8 vCPUs (AMD EPYC).", "rev-vdW-DF2 points that settle a minimum, and its search for lower states, in the DFT code (51 atoms): 22 s on one H100.", "rev-vdW-DF2 points that settle a saddle, and its search for lower states, in the DFT code, 3 runs (51 atoms): 76 to 103 s each on one H100.", "rev-vdW-DF2 single points that steer the search in the DFT code, 2 runs (51 atoms): 14 to 24 s each on one H100.", "PBEsol scan of a sheet's lattice constant in the DFT code (2 atoms): 7 s on 8 vCPUs (AMD EPYC).", "PBEsol relaxation of a clean slab, 2 runs (50 atoms): 8 to 12 s each on one H100.", "PBEsol single point of a clean slab, with the search for lower states, in the DFT code (50 atoms): 9 s on one H100.", "PBEsol states of a free atom in the DFT code (1 atoms): 11 s on 8 vCPUs (AMD EPYC).", "PBEsol points that settle a minimum, and its search for lower states, in the DFT code (51 atoms): 25 s on one H100.", "PBEsol points that settle a saddle, and its search for lower states, in the DFT code (51 atoms): 35 s on one H100.", "HSE06+D3(BJ) single point of a clean slab, with the search for lower states, in the DFT code (50 atoms): 18 s on one H100.", "HSE06+D3(BJ) states of a free atom in the DFT code (1 atoms): 29 s on 8 vCPUs (AMD EPYC).", "HSE06+D3(BJ) single point of a clean slab, for its band edges, in the DFT code (50 atoms): 9 s on one H100.", "HSE06+D3(BJ) single points, with the search for lower states, in the DFT code (51 atoms): 38 s on one H100."]}